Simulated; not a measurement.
{"formula": "BaMgZnAl2", "space_group": "Imm2", "property": "orbital make-up of the electronic states", "method": {"name": "r²SCAN, with Löwdin's projections of the states", "program": "our DFT code", "known_error": "In our tests on 61 crystals, our DFT code and VASP agreed within 0.05 eV on a centre and 1 point on a share nine times in ten, but another choice of orbitals often changes a share by 10 to 60% of itself, and typically moves a centre by 0.1 eV, or by 0.3 for an early metal's d and 0.7 for a metal's p."}, "notes": ["Our DFT code projects the states on free atoms' orbitals, made orthogonal by Löwdin's method, and our own script averages over energy, so counts and shares are approximate.", "A shell's centre is the mean energy of the middle 80% of its filled states, over all its element's atoms, and its marks are the means around their 10% and 90% points. Its count includes its share of the bonds, so a formally empty shell has one too.", "In our tests against measurement (in arXiv:1505.05245 and arXiv:2007.11150), r²SCAN put the d states of Zn and Cd 1.6 to 3.2 eV too high.", "Energies are from the Fermi level, and states are counted down to −17 eV. A shell may have gaps between its marks, so its centre is a mean and needn't be a level. Weight in a distant band can pull a mark far out, and the centre too.", "Densities of states are of both spins, and are converged to about 5%, except beside narrow peaks and in dips. Those at the Fermi level are averaged over about 0.1 eV, so beside a steep edge they take in its tail.", "The rest of the states lies in shells that aren't named, such as most elements' outer s, or in no orbital, as between the atoms. Most metals' empty p shells aren't projected on, so their neighbours' counts and shares take in part of that weight.", "The empty d shell of Ba is projected on for the shares, and not for the counts.", "The d shell of Ba is wide enough to take in part of the neighbours' states, so its weight at the Fermi level can be too high.", "These states are calculated without spin–orbit coupling, which would split Ba 5p."], "values": {"filled_shells": {"Ba 5p": {"electrons_per_atom": 6.0, "centre_eV": -13.39, "lower_mark_eV": -13.5, "upper_mark_eV": -12.8}, "Zn 3d": {"electrons_per_atom": 10.0, "centre_eV": -7.26, "lower_mark_eV": -7.3, "upper_mark_eV": -7.2}, "Al 3p": {"electrons_per_atom": 3.0, "centre_eV": -2.07, "lower_mark_eV": -5.7, "upper_mark_eV": -0.4}}, "states_at_the_fermi_level_per_eV_per_atom": 0.42, "mean_states_per_eV_per_atom_in_ranges_from_the_fermi_level": {"−1.5 to 0 eV": 0.56, "−0.3 to 0 eV": 0.47, "0 to 0.3 eV": 0.43, "0 to 1.5 eV": 0.34}, "shares_at_the_fermi_level_percent": {"Al 3p": 41, "Ba 5d": 32, "the rest": 26}, "states_at_the_fermi_level_per_eV_per_atom_of_its_element": {"Ba 5d": 0.67, "Zn 3d": 0.009, "Al 3p": 0.43}}, "structure": {"cell": {"a": 4.529, "b": 4.631, "c": 11.695}, "sites": [["Ba", "2a", 0, 0, 0], ["Mg", "2b", 0, 0.5, 0.2472], ["Zn", "2a", 0, 0, 0.6135], ["Al", "2a", 0, 0, 0.384], ["Al", "2b", 0, 0.5, 0.747]], "relaxed_in": "r²SCAN", "starting_structure": "a calculated one from the Alexandria database"}, "ground_state": {"method": "r²SCAN", "program": "our DFT code", "energy_above_hull_meV_per_atom": 18, "magnetic_order": "none"}, "notes_on_the_results": {"notes": ["Within 1.5 eV of the Fermi level the density of states, per eV and atom and averaged over about 0.1 eV, is highest (0.78) at −0.45 eV. It stays above half of that from −1.73 to +0.38 eV, which reaches beyond those 1.5 eV. Within 1.5 eV of the Fermi level it is lowest (0.20) at +0.75 eV."]}, "run_times": {"this_property": ["Our DFT code, r²SCAN single point with density of states, 2 runs (5 atoms, 9×9×9 k-mesh, 16×16×16 k-mesh for the density of states): 20 to 27 s each on 16 vCPUs (AMD EPYC).", "Of these, the runs added for the analysis of the shells (methods run: r²SCAN) used 5.3 vCPU-minutes.", "Of these, the runs added for the analysis of the Fermi level (methods run: r²SCAN) used 7.2 vCPU-minutes.", "A calculation may also rest on runs that weren't added for it."]}}